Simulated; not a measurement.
{"series": "Crystals of Hf2 with 2 ligands bound by 1 N and 1 O, 4 ligands bound by 1 O, 2 ligands bound by 1 O to 2 metal atoms", "what_changes": "the ligands, or the crystal's form", "about": "These values are gathered from the members' own records, and the series may have further members that aren't given here. A pair of members is compared in the methods that have both. The methods disagree on it if two put it in opposite orders, each by more than any stated margin, and it's otherwise too close to tell if one is within that margin. Signs are counted likewise. A percentage is null where the mean size is within the margin. Agreement between methods doesn't show that they're right.", "quantities": [{"quantity": "the static energy of sublimation, in kJ/mol", "methods_and_checks": ["Plane-wave PAW DFT in VASP 6.6.1, at 520 eV, without spin–orbit coupling. rev-vdW-DF2 relaxed the crystal, with its cell and in its starting symmetry unless a mode at Γ proved clearly unstable, and the free molecule. r²SCAN-D4, r²SCAN+rVV10 and, in all but the dearest crystals, PBE0-D4 are single points on those structures. The compound is taken to stay this crystal and to evaporate whole: melting, other crystal forms, the loss of a ligand and decomposition weren't calculated, so a value doesn't show that it can be sublimed. In a check against measurements, rev-vdW-DF2 met our marks for enthalpies and temperatures, but missed our mark for changes between like compounds. They're mostly halides, carbonyls, cyclopentadienyls and β-diketonates, with no amide or alkoxide. Some vibrations, single points and gases' shapes were redone after its first scores. On 69 measured crystals the enthalpy's mean error was 13% in rev-vdW-DF2, 13% in r²SCAN-D4, 19% in r²SCAN+rVV10 and 11% in PBE0-D4, with biases of +8%, +3%, +17% and +3%. Part of that is the measurements', as two of one compound differ by 13% on average, in the 39 that have several. In rev-vdW-DF2 the change between 92 like pairs was off by 14 kJ/mol (81% of its mean size), with the right sign in 40 of the 53 changes of 10 kJ/mol or more. On 29, the kelvins at which a measured pressure is reached were off by 8%, 12%, 8% and 12%, in that order of methods, and the pressures by a mean 1.0, 1.6, 1.0 and 1.7 powers of ten. For the 16 metal-organics, hypothetical packings included, log10 of the calculated pressure over the measured one averaged +1.2, +1.9, +0.1 and +2.4, and 9 M(acac)3's entropies of sublimation were 12 to 20% too high, which r²SCAN+rVV10's high enthalpies offset. Hypothetical packings were off by 24% in 25 enthalpies and 15% in 6 temperatures, in rev-vdW-DF2. The worst temperature, ZrBr4's, was off by -44%."], "members": [{"member": "Hf2(C7H17N2O)2(OEt)6 (C7H17N2O is CN(C)CC([O-])CN(C)C; OEt is CC[O-]) in P-1, hypothetical, packed as its analogue in COD 7003109", "rev-vdW-DF2": 196.6, "r²SCAN-D4": 170.7, "r²SCAN+rVV10": 205.6, "PBE0-D4": 155.5}, {"member": "Hf2(C8H14NO2)2(OiPr)6 (C8H14NO2 is COCCN=C(C)C=C(C)[O-]; OiPr is CC(C)[O-]) in P-1, hypothetical, packed as its analogue in COD 7028789", "rev-vdW-DF2": 196.9, "r²SCAN-D4": 167.0, "r²SCAN+rVV10": 206.1, "PBE0-D4": 153.6}], "agreement": {"margin": 2.0, "all methods": {"on_each_member's_sign": {"agree": 2, "disagree": 0}, "on_each_pair's_order": {"agree": 0, "disagree": 0, "too_close_to_tell": 1}}, "r²SCAN-D4 against rev-vdW-DF2": {"on_each_member's_sign": {"agree": 2, "disagree": 0}, "on_each_pair's_order": {"agree": 0, "disagree": 0, "too_close_to_tell": 1}, "mean_difference": -27.9, "mean_absolute_difference_as_percent_of_the_mean_size": 14.2, "mean_absolute_difference_in_changes_between_members_as_percent_of_their_mean_size": null}, "r²SCAN+rVV10 against rev-vdW-DF2": {"on_each_member's_sign": {"agree": 2, "disagree": 0}, "on_each_pair's_order": {"agree": 0, "disagree": 0, "too_close_to_tell": 1}, "mean_difference": 9.1, "mean_absolute_difference_as_percent_of_the_mean_size": 4.6, "mean_absolute_difference_in_changes_between_members_as_percent_of_their_mean_size": null}, "PBE0-D4 against rev-vdW-DF2": {"on_each_member's_sign": {"agree": 2, "disagree": 0}, "on_each_pair's_order": {"agree": 0, "disagree": 0, "too_close_to_tell": 1}, "mean_difference": -42.2, "mean_absolute_difference_as_percent_of_the_mean_size": 21.4, "mean_absolute_difference_in_changes_between_members_as_percent_of_their_mean_size": null}}}]}